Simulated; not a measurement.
{"formula": "Ta2Co3Ir3", "space_group": "Pmmm", "property": "altermagnetism and spin splitting", "method": {"name": "r²SCAN", "program": "dft", "known_error": "Its classing of a given order agreed with a second analysis for all 137 antiferromagnets in our tests, so it is as sure as the calculated order and structure."}, "notes": ["The values leave out spin–orbit coupling.", "The remaining notes are on the crystal's structure and ground state.", "r²SCAN puts the magnetic metals Cr, Fe and Co too low in energy beside many of their compounds, so one that has been made can seem unstable, most of all where that element is among its competing phases.", "r²SCAN can give a metal moments that are too large, or that the real one lacks, and can choose the wrong order."], "values": {"is_altermagnet": false, "largest_spin_moment_within_a_sphere_μB": 1.34}, "structure": {"cell": {"a": 3.807, "b": 3.829, "c": 7.468}, "sites": [["Ta", "2q", 0, 0, 0.244], ["Co", "1b", 0.5, 0, 0], ["Co", "2t", 0.5, 0.5, 0.2467], ["Ir", "1d", 0.5, 0, 0.5], ["Ir", "1e", 0, 0.5, 0], ["Ir", "1g", 0, 0.5, 0.5]], "relaxed_in": "r²SCAN", "starting_structure": "a calculated one from the Alexandria database"}, "ground_state": {"method": "r²SCAN", "program": "dft", "energy_above_hull_meV_per_atom": 20, "magnetic_order": "antiferromagnetic"}, "notes_on_the_results": {"notes": ["In the calculated order, spins are parallel out to 3.68 Å, and opposed in all of the Co2–Co2 pairs at 3.78 Å and in none of the Co1–Co1 pairs at 3.81 Å. An element's sites are numbered as they come in the structure. The real crystal's pattern can be another.", "It isn't an altermagnet, since a translation takes one spin's atoms to the other's, which makes the two spins' bands the same at every k-point. None of the orders that were searched is one."]}}